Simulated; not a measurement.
{"formula": "Ca2Ni5Zn12", "space_group": "R-3m", "property": "electric field gradients and quadrupole couplings", "method": {"name": "r²SCAN", "program": "our DFT code", "known_error": "In our tests on 74 crystals, 83 quadrupole couplings of various elements lay typically 10% from the measured ones, and within 25% four times in five, though small ones can be far off."}, "notes": ["The gradients are for atoms at rest. Vzz is the tensor's principal value of largest size. A coupling is the size of eQVzz/h, for the isotope's tabulated quadrupole moment Q (Stone, IAEA, INDC(NDS)-0833, 2021). A site's number counts its element's sites in the structure's order."], "caution": "Some of these results are doubtful; see the notes after them.", "values": {"sites": {"Ca": {"Vzz_1e21_V_per_m2": 0.52, "asymmetry": 0.0, "isotope": "43Ca", "quadrupole_coupling_size_MHz": 0.514, "highest_NQR_line_MHz": 0.11}, "Ni1": {"Vzz_1e21_V_per_m2": 0.73, "asymmetry": 0.0, "isotope": "61Ni", "quadrupole_coupling_size_MHz": 2.86, "highest_NQR_line_MHz": 1.43}, "Ni2": {"Vzz_1e21_V_per_m2": -1.11, "asymmetry": 0.07, "isotope": "61Ni", "quadrupole_coupling_size_MHz": 4.36, "highest_NQR_line_MHz": 2.18}, "Zn1": {"Vzz_1e21_V_per_m2": -5.63, "asymmetry": 0.02, "Vzz_axis": "towards a neighbouring Ni", "isotope": "67Zn", "quadrupole_coupling_size_MHz": 16.6, "highest_NQR_line_MHz": 4.99}, "Zn2": {"Vzz_1e21_V_per_m2": -4.04, "asymmetry": 0.64, "Vzz_axis": "at right angles to c", "isotope": "67Zn", "quadrupole_coupling_size_MHz": 11.9, "highest_NQR_line_MHz": 3.34}}}, "structure": {"cell": {"a": 8.749, "c": 12.548}, "sites": [["Ca", "6c", 0, 0, 0.3364], ["Ni", "6c", 0, 0, 0.0987], ["Ni", "9d", 0.5, 0, 0.5], ["Zn", "18f", 0.2837, 0, 0], ["Zn", "18h", 0.1573, 0.8427, 0.1825]], "relaxed_in": "r²SCAN", "starting_structure": "a calculated one from the Alexandria database"}, "ground_state": {"method": "r²SCAN", "program": "our DFT code", "energy_above_hull_meV_per_atom": 33, "magnetic_order": "none"}, "notes_on_the_results": {"notes": ["The gradient at Ni1 and Ni2 is less sure than the known error says. In our repeats of gradients over 0.3 × 10²¹ V/m² that passed our other checks, our DFT code's and VASP's sizes differed by over a quarter at 17 of 48 sites of Ni and 12 of 44 of Ir, against 4% of all others.", "At Ca, Ni1 and Ni2, a coarser mesh of k-points may change the gradient by up to a quarter, or by 0.04 × 10²¹ V/m² where it is small."]}, "run_times": {"this_property": ["Our DFT code, r²SCAN single point with electric field gradients, 2 runs (19 atoms): 18 s (400 k-points) and 34 s (864 k-points) on 16 vCPUs (AMD EPYC)."]}}